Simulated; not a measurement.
{"formula": "Y3Pd4Al7", "space_group": "C2/m", "property": "orbital make-up of the electronic states", "method": {"name": "r²SCAN, with Löwdin's projections of the states", "program": "our DFT code", "known_error": "In our tests on 61 crystals, our DFT code and VASP agreed within 0.05 eV on a centre and 1 point on a share nine times in ten, but another choice of orbitals often changes a share by 10 to 60% of itself, and typically moves a centre by 0.1 eV, or by 0.3 for an early metal's d and 0.7 for a metal's p."}, "notes": ["Our DFT code projects the states on free atoms' orbitals, made orthogonal by Löwdin's method, and our own script averages over energy, so counts and shares are approximate.", "A shell's centre is the mean energy of the middle 80% of its filled states, over all its element's atoms, and its marks are the means around their 10% and 90% points. Its count includes its share of the bonds, so a formally empty shell has one too.", "Energies are from the Fermi level, and states are counted down to −12 eV, or −17 for Y 4d and Al 3p. A shell may have gaps between its marks, so its centre is a mean and needn't be a level. Weight in a distant band can pull a mark far out, and the centre too.", "Densities of states are of both spins, and are converged to about 5%, except beside narrow peaks and in dips. Those at the Fermi level are averaged over about 0.1 eV, so beside a steep edge they take in its tail.", "The rest of the states lies in shells that aren't named, such as most elements' outer s, or in no orbital, as between the atoms. Most metals' empty p shells aren't projected on, so their neighbours' counts and shares take in part of that weight.", "The d shell of Y is wide enough to take in part of the neighbours' states, so its weight in the filled states and at the Fermi level can be too high."], "structure": {"cell": {"a": 15.612, "b": 4.266, "c": 9.413, "beta": 125.14}, "sites": [["Y", "2a", 0, 0, 0], ["Y", "4i", 0.3069, 0, 0.3055], ["Pd", "4i", 0.1177, 0, 0.8404], ["Pd", "4i", 0.3377, 0, 0.714], ["Al", "2c", 0, 0, 0.5], ["Al", "4i", 0.1491, 0, 0.4188], ["Al", "4i", 0.3192, 0, 0.9751], ["Al", "4i", 0.4962, 0, 0.7056]], "relaxed_in": "r²SCAN", "starting_structure": "a calculated one from the Alexandria database"}, "values": {"filled_shells": {"Y 4d": {"electrons_per_atom": 2.1, "centre_eV": -2.38, "lower_mark_eV": -6.0, "upper_mark_eV": -0.3}, "Pd 4d": {"electrons_per_atom": 9.3, "centre_eV": -3.87, "lower_mark_eV": -5.0, "upper_mark_eV": -2.5}, "Al 3p": {"electrons_per_atom": 2.2, "centre_eV": -3.07, "lower_mark_eV": -6.7, "upper_mark_eV": -0.5}}, "states_at_the_fermi_level_per_eV_per_atom": 0.47, "mean_states_per_eV_per_atom_in_ranges_from_the_fermi_level": {"−1.5 to 0 eV": 0.49, "−0.3 to 0 eV": 0.53, "0 to 0.3 eV": 0.42, "0 to 1.5 eV": 0.41}, "shares_at_the_fermi_level_percent": {"Al 3p": 41, "Y 4d": 36, "Pd 4d": 10, "the rest": 12}, "states_at_the_fermi_level_per_eV_per_atom_of_its_element": {"Y 4d": 0.79, "Pd 4d": 0.17, "Al 3p": 0.39}}, "ground_state": {"method": "r²SCAN", "program": "our DFT code", "energy_above_hull_meV_per_atom": 30, "magnetic_order": "none"}, "notes_on_the_results": {"notes": ["Within 1.5 eV of the Fermi level the density of states, per eV and atom and averaged over about 0.1 eV, is highest (0.57) at −1.25 eV. Within 1.5 eV of the Fermi level it is lowest (0.31) at +1.45 eV."]}, "run_times": {"this_property": ["Our DFT code, r²SCAN single point with density of states (14 atoms, 9×9×9 k-mesh, 17×17×17 k-mesh for the density of states): 2.4 min on 16 vCPUs (AMD EPYC)."]}}